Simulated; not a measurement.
{"formula": "Y2MgAg3", "space_group": "P-3m1", "property": "optical response and colour of a metal", "method": {"name": "r²SCAN", "program": "dft", "known_error": "In our tests on 21 metals, its reflectance near 633 nm missed the measured one by 4 percentage points in the median, but by 19 to 28 in copper, TiN and AuAl₂, and in an earlier test by 38 in VN."}, "notes": ["The spectrum is that of independent particles, without local fields or spin–orbit coupling. The free electrons' damping isn't calculated, but taken as 0.1 eV. The transitions between bands are smeared by 0.1 eV, and their lifetimes, which would smooth peaks and dips, are left out.", "A reflectance is a flat surface's at normal incidence, and the colour is that of its mirror reflection in daylight. They and ε are means over polarisations. The film is free-standing and has that mean ε, and the sunlight is AM1.5G. The sphere is far smaller than the wavelength, and a value for a range is a mean over photon energy. The dip is the lowest clear local minimum from 390 to 750 nm, and its place is only rough.", "r²SCAN puts the filled d bands of Ag too high, so any transitions from them begin too low, in a true metal by some tenths of an eV.", "The lowest plasmon is taken as the first energy at which ε₁ rises through zero with an ε₂ under 2, or under 5 if that zero is sharp. The strongest peak of energy loss can lie far higher. Over 8 eV ε₁ often grazes zero, so the plasmon can be many eV wide, and another zero could have counted. Its energy hasn't been tested against measurement."], "values": {"unscreened_plasma_energy_of_free_electrons_eV": 3.61, "least_unscreened_plasma_energy_over_polarisations_eV": 3.47, "polarisation_of_plasmon_and_onset": "along c", "lowest_plasmon_eV": 11.47, "interband_onset_eV": null, "reflectance_percent": {"450 nm": 35, "550 nm": 51, "633 nm": 59, "650 nm": 60}, "permittivity_at_633_nm": {"ε1": -6.1, "ε2": 8.6}, "dip_in_reflectance": {"wavelength_nm": 430, "reflectance_percent": 34}, "interband_ε2": {"0.5 eV": 115, "0.75 eV": 39, "1 eV": 16, "1.25 eV": 11, "1.5 eV": 9.3, "2 eV": 8.2, "3 eV": 7.6, "5 eV": 5.4}, "plasmonic_quality_−ε1/ε2_at_633_nm": 0.71, "colour_CIELAB": {"L*": 77, "a*": 3, "b*": 18, "C*": 18}, "sunlight_absorbed_by_an_opaque_piece_percent": 35, "daylight_through_a_10_nm_film_percent": 49, "width_of_hyperbolic_range_eV": 0.0, "absorption_of_a_small_sphere_in_water_um2_per_um3": {"400 to 700 nm": 32, "700 to 1350 nm": 6.8}, "mean_interband_ε2_from_800_to_2500_nm": 29}, "structure": {"cell": {"a": 4.997, "c": 12.26}, "sites": [["Y", "1a", 0, 0, 0], ["Y", "1b", 0, 0, 0.5], ["Y", "2d", "1/3", "2/3", 0.1785], ["Mg", "2d", "1/3", "2/3", 0.6643], ["Ag", "2c", 0, 0, 0.2537], ["Ag", "2d", "1/3", "2/3", 0.4242], ["Ag", "2d", "1/3", "2/3", 0.9163]], "relaxed_in": "r²SCAN", "starting_structure": "a calculated one from the Alexandria database"}, "ground_state": {"method": "r²SCAN", "program": "dft", "energy_above_hull_meV_per_atom": 13, "magnetic_order": "none"}, "notes_on_the_results": {"notes": ["The free electrons' plasma energy is 3.61 eV (3.5 across c and 3.9 along c). The plasmon is given for light polarised along c, where the crystal conducts best. That polarisation's ε₁ first rises through zero at 2.91 eV, but with an ε₂ of 6.2 that is too damped to count as a plasmon. The lowest zero that is sharp, or has little loss, is the plasmon at 11.47 eV.", "Up to 8 eV, the mean ε₂ of the transitions between bands has a local peak of 8.3 at 3.2 eV. For light polarised along c, the ε₂ of the transitions between bands is already over 1 at 0.3 eV, the lowest energy that is looked at, so no onset is given. A clear window, in which it stays under 1 just above the plasmon, is looked for only where the plasmon lies under 5 eV.", "At 633 nm, depending on the polarisation, it reflects 57% across c and 63% along c, a contrast of 6 points.", "Between 0.5 and 5 eV, a small sphere of it in water absorbs with its most prominent peak at 2.36 eV, where its cross-section for each volume is 40 μm² per μm³ and ε is −2.9 + 5.7i for the polarisation that absorbs most. By 5 eV that cross-section has risen further, to 68. The sphere's plasmon needs ε₁ near −3.5 and a small ε₂.", "From 4.03 eV to 4.75 eV, ε₁ is negative for one polarisation and positive for another, and that is the widest of several such stretches. But to count as hyperbolic it has to be larger in size than ε₂ in both, and no such range is 0.05 eV wide. Within that stretch it comes nearest at 4.36 eV, where ε is 0.86 + 6.2i across c and −1.0 + 5.6i along c."]}, "run_times": {"this_property": ["r²SCAN single point with independent-particle optics (12 atoms, 243 k-points, 185 bands, k·p interpolation between the k-points): 2.3 min on 4 vCPUs (AMD EPYC)."]}}